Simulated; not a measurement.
{"formula": "Ba3Fe2ScO8", "space_group": "P2/c", "property": "orbital make-up of the electronic states", "method": {"name": "r²SCAN+U (U = 2.5 eV on Fe), with Löwdin's projections of the states", "program": "our DFT code", "known_error": "In our tests on eleven compounds of Cr to Ni, VASP's U, which acts on other orbitals than our DFT code's, gave the d states 1 to 9 points more of the valence edge, in one made the lowest empty state another band's, and moved the d states' centre up by up to 0.4 eV and the anion's p down by up to 0.6 in the five where those were compared, while another choice of orbitals often changes a share by 10 to 60% of itself."}, "notes": ["Our DFT code projects the states on free atoms' orbitals, made orthogonal by Löwdin's method, and our own script averages over energy, so counts and shares are approximate.", "A shell's centre is the mean energy of the middle 80% of its filled states, over all its element's atoms, and its marks are the means around their 10% and 90% points. Its count includes its share of the bonds, so a formally empty shell has one too.", "What a shell has below the lowest energy that is counted, as in the 2s bands of N, O and F, is left out, so its count can be short.", "Energies are from the Fermi level, and states are counted down to −12 eV, or −17 for Ba 5p. A shell may have gaps between its marks, so its centre is a mean and needn't be a level. Weight in a distant band can pull a mark far out, and the centre too.", "The U lowers the filled states of the shell that it acts on and raises the empty ones, so these figures depend on its size.", "Densities of states are of both spins, and are converged to about 5%, except beside narrow peaks and in dips. Those at the Fermi level are averaged over about 0.1 eV, so beside a steep edge they take in its tail.", "The rest of the states lies in shells that aren't named, such as most elements' outer s, or in no orbital, as between the atoms. Most metals' empty p shells aren't projected on, so their neighbours' counts and shares take in part of that weight.", "The empty d shell of Ba is projected on for the shares, and not for the counts.", "The d shells of Ba and Sc are wide enough to take in part of the neighbours' states, so their weight in the filled states and at the Fermi level can be too high.", "These states are calculated without spin–orbit coupling, which would split Ba 5p.", "The remaining notes are on the crystal's structure and ground state.", "r²SCAN+U can choose the wrong magnetic order, or give one to a crystal that really has none."], "caution": "The crystal's structure or ground state is in some doubt; see the notes after the results.", "structure": {"cell": {"a": 7.449, "b": 5.843, "c": 10.078, "beta": 90.66}, "sites": [["Ba", "2e", 0, 0.1933, 0.25], ["Ba", "4g", 0.3448, 0.2525, 0.583], ["Fe", "4g", 0.2222, 0.254, 0.9162], ["Sc", "2f", 0.5, 0.2475, 0.25], ["O", "4g", 0.0133, 0.2044, 0.5867], ["O", "4g", 0.3209, 0.2566, 0.0869], ["O", "4g", 0.3312, 0.4976, 0.3367], ["O", "4g", 0.3341, 0.0031, 0.8334]], "relaxed_in": "r²SCAN+U (U = 2.5 eV on Fe)", "starting_structure": "a calculated one from the Alexandria database"}, "values": {"filled_shells": {"Ba 5p": {"electrons_per_atom": 5.9, "centre_eV": -11.21, "lower_mark_eV": -11.6, "upper_mark_eV": -10.3}, "Fe 3d": {"electrons_per_atom": 5.8, "centre_eV": -5.12, "lower_mark_eV": -6.2, "upper_mark_eV": -1.3}, "Sc 3d": {"electrons_per_atom": 1.2, "centre_eV": -3.06, "lower_mark_eV": -5.5, "upper_mark_eV": -1.3}, "O 2p": {"electrons_per_atom": 5.2, "centre_eV": -2.33, "lower_mark_eV": -4.5, "upper_mark_eV": -0.8}}, "states_at_the_fermi_level_per_eV_per_atom": 0.34, "mean_states_per_eV_per_atom_in_ranges_from_the_fermi_level": {"−1.5 to 0 eV": 0.64, "−0.3 to 0 eV": 0.36, "0 to 0.3 eV": 0.24, "0 to 1.5 eV": 0.048}, "shares_at_the_fermi_level_percent": {"O 2p": 74, "Fe 3d": 19, "Ba 5d": 2, "Sc 3d": 1, "the rest": 4}, "states_at_the_fermi_level_per_eV_per_atom_of_its_element": {"Ba 5d": 0.03, "Fe 3d": 0.46, "Sc 3d": 0.05, "O 2p": 0.44}}, "ground_state": {"method": "r²SCAN+U", "program": "our DFT code", "energy_above_hull_meV_per_atom": 59, "magnetic_order": "ferromagnetic", "kind_of_order_is_decided_in_this_method": false}, "notes_on_the_results": {"notes": ["Within 1.5 eV of the Fermi level the density of states, per eV and atom and averaged over about 0.1 eV, is highest (1.20) at −1.40 eV. Within 1.5 eV of the Fermi level it is lowest (0.000) at +1.40 eV.", "The remaining notes are on the crystal's structure and ground state.", "The crystal's relaxation began in space group P-3m1 with 14 atoms in the primitive cell, and didn't keep that symmetry.", "The magnetic order is undecided, since an order that lay near or below parallel spins in rougher runs has no final run on this structure.", "The electrons with a U may settle in several states, and this is the lowest that a search found in this cell.", "The ground state's Fermi level lies about 0.2 eV below a gap of about 2.2 eV, with 2 holes between them for every 28 atoms.", "The crystal comes out as a metal with its U, which suits insulators: a U favours moments, and an order of charges or orbitals that would open a gap can be missed."]}, "run_times": {"this_property": ["Our DFT code, r²SCAN+U single point with density of states, 2 runs (56 atoms, 60 k-points, 378-point k-mesh for the density of states, spin-polarised): 16 to 17 min each on 16 vCPUs (AMD EPYC).", "Of these, the runs added for the analysis of the shells (methods run: r²SCAN+U) used 4.1 vCPU-hours.", "Of these, the runs added for the analysis of the Fermi level (methods run: r²SCAN+U) used 4.6 vCPU-hours.", "A calculation may also rest on runs that weren't added for it."]}}